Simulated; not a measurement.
{"formula": "Pa3N4Se", "space_group": "P4/mmm", "property": "optical response and colour of a metal", "method": {"name": "r²SCAN", "program": "dft", "known_error": "In our tests on 21 metals, its reflectance near 633 nm missed the measured one by 4 percentage points in the median, but by 19 to 28 in copper, TiN and AuAl₂, and in an earlier test by 38 in VN."}, "notes": ["The spectrum is that of independent particles, without local fields or spin–orbit coupling. The free electrons' damping isn't calculated, but taken as 0.1 eV. The transitions between bands are smeared by 0.1 eV, and their lifetimes, which would smooth peaks and dips, are left out.", "A reflectance is a flat surface's at normal incidence, and the colour is that of its mirror reflection in daylight. They and ε are means over polarisations. The film is free-standing and has that mean ε, and the sunlight is AM1.5G. The sphere is far smaller than the wavelength, and a value for a range is a mean over photon energy.", "These are the figures of the magnetic order that is given, and can change much with that order. The plasma energy and colour can be far off if the moments are false. Correlation, which makes the electrons of a narrow f band heavier, is left out, so the real plasma energies are probably lower. r²SCAN misplaces the f levels of Pa, so the transitions from or to them are unreliable.", "The remaining notes are on the crystal's structure and ground state.", "Few compounds of Pa have been made, so a missing competing phase is likelier than usual.", "DFT can miss strong correlation in the 5f bands of protactinium, so the real states at the Fermi level may be quite different.", "r²SCAN can give a metal moments that are too large, or that the real one lacks, and can choose the wrong order."], "caution": "Some of these results are doubtful; see the notes after them.", "structure": {"cell": {"a": 3.867, "c": 8.751}, "sites": [["Pa", "1a", 0, 0, 0], ["Pa", "2h", 0.5, 0.5, 0.2845], ["N", "4i", 0, 0.5, 0.1595], ["Se", "1b", 0, 0, 0.5]], "relaxed_in": "r²SCAN", "starting_structure": "a calculated one from the Alexandria database"}, "values": {"unscreened_plasma_energy_of_free_electrons_eV": null, "polarisation_of_plasmon_and_onset": "none, as they are those of the mean ε", "lowest_plasmon_eV": null, "interband_onset_eV": null, "reflectance_percent": {"450 nm": 40, "550 nm": 34, "633 nm": 31, "650 nm": 30}, "permittivity_at_633_nm": {"ε1": 12, "ε2": 1.1}, "interband_ε2": {"0.5 eV": 4.2, "0.75 eV": 3.5, "1 eV": 2.2, "1.25 eV": 1.6, "1.5 eV": 1.4, "2 eV": 1.1, "3 eV": 10, "5 eV": 8.8}, "colour_CIELAB": {"L*": 65, "a*": 0, "b*": -7, "C*": 7}, "sunlight_absorbed_by_an_opaque_piece_percent": 69, "daylight_through_a_10_nm_film_percent": 57, "width_of_hyperbolic_range_eV": 0.0, "absorption_of_a_small_sphere_in_water_um2_per_um3": {"400 to 700 nm": 3.4, "700 to 1350 nm": 1.3}, "mean_interband_ε2_from_800_to_2500_nm": 2.5}, "ground_state": {"method": "r²SCAN", "program": "dft", "energy_above_hull_meV_per_atom": 0, "magnetic_order": "ferromagnetic"}, "notes_on_the_results": {"notes": ["In this method it is a semimetal, whose few free carriers depend on how the Fermi level is smeared. Their plasma energy comes out about 0.8 eV (0.8 across c and 0.9 along c), which is too rough to count as a value, and the plasmon gets none either.", "Up to 8 eV, the mean ε₂ of the transitions between bands has a local peak of 13 at 3.3 eV. It is already over 1 at 0.3 eV, the lowest energy that is looked at, so no onset is given.", "At 633 nm, depending on the polarisation, it reflects 32% across c and 27% along c, a contrast of 5 points.", "Between 0.5 and 5 eV, a small sphere of it in water absorbs with its most prominent peak at 0.72 eV, where its cross-section for each volume is 2.3 μm² per μm³ and ε is 4.4 + 4.8i for the polarisation that absorbs most. By 5 eV that cross-section has risen further, to 49. The sphere's plasmon needs ε₁ near −3.5 and a small ε₂.", "The remaining notes are on the crystal's structure and ground state.", "The ground state's bands, in r²SCAN, touch or overlap only slightly, and that functional can close a real gap."]}, "run_times": {"this_property": ["r²SCAN single point with independent-particle optics (8 atoms, 800 k-points, 76 empty bands, k·p interpolation between the k-points, spin-polarised): 19 min on 4 vCPUs (AMD EPYC)."]}}